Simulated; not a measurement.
{"formula": "La2NiCu2", "space_group": "C2/m", "property": "electric field gradients and quadrupole couplings", "method": {"name": "r²SCAN", "program": "our DFT code", "known_error": "In our tests on 74 crystals, 83 quadrupole couplings of various elements lay typically 10% from the measured ones, and within 25% four times in five, though small ones can be far off."}, "notes": ["The gradients are for atoms at rest. Vzz is the tensor's principal value of largest size. A coupling is the size of eQVzz/h, for the isotope's tabulated quadrupole moment Q (Stone, IAEA, INDC(NDS)-0833, 2021). A site's number counts its element's sites in the structure's order.", "The gradient at Ni is less sure than the known error says. In our repeats of gradients over 0.3 × 10²¹ V/m² that passed our other checks, our DFT code's and VASP's sizes differed by over a quarter at 17 of 48 sites of Ni and 12 of 44 of Ir, against 4% of all others."], "caution": "Some of these results are doubtful; see the notes after them.", "values": {"sites": {"La1": {"Vzz_1e21_V_per_m2": 2.61, "asymmetry": 0.9, "isotope": "139La", "quadrupole_coupling_size_MHz": 13.0, "highest_NQR_line_MHz": 2.54}, "La2": {"Vzz_1e21_V_per_m2": -5.71, "asymmetry": 0.92, "isotope": "139La", "quadrupole_coupling_size_MHz": 28.5, "highest_NQR_line_MHz": 5.55}, "Ni": {"Vzz_1e21_V_per_m2": -5.73, "asymmetry": 0.88, "isotope": "61Ni", "quadrupole_coupling_size_MHz": 22.5, "highest_NQR_line_MHz": 12.6}, "Cu1": {"Vzz_1e21_V_per_m2": 6.19, "asymmetry": 0.28, "Vzz_axis": "at 87° to its shortest bond (to Ni)", "isotope": "63Cu", "quadrupole_coupling_size_MHz": 32.9, "highest_NQR_line_MHz": 16.7}, "Cu2": {"Vzz_1e21_V_per_m2": -5.63, "asymmetry": 0.26, "Vzz_axis": "at 26° to its shortest bond (to Ni)", "isotope": "63Cu", "quadrupole_coupling_size_MHz": 30.0, "highest_NQR_line_MHz": 15.1}}}, "structure": {"cell": {"a": 10.735, "b": 4.015, "c": 11.507, "beta": 117.96}, "sites": [["La", "4i", 0.0624, 0, 0.3607], ["La", "4i", 0.203, 0, 0.1178], ["Ni", "4i", 0.2641, 0, 0.6864], ["Cu", "4i", 0.3747, 0, 0.4167], ["Cu", "4i", 0.4958, 0, 0.1141]], "relaxed_in": "r²SCAN", "starting_structure": "a calculated one from the Alexandria database"}, "ground_state": {"method": "r²SCAN", "program": "our DFT code", "energy_above_hull_meV_per_atom": 7, "magnetic_order": "none"}, "notes_on_the_results": {"notes": ["By Löwdin's projections, Cu1's d orbitals hold 9.72 electrons, and dxy + dx²−y² − (dxz + dyz)/2 − dz² is +0.01, with z along the axis of Vzz; Cu2's d orbitals hold 9.70 electrons, and dxy + dx²−y² − (dxz + dyz)/2 − dz² is 0.00, with z along the axis of Vzz. These counts move charge from anions to cations, so they compare only between sites with like neighbours, and to about 0.03 electron. A positive imbalance makes Vzz more positive, but uneven p orbitals, which aren't counted, often outweigh it.", "At La1, La2 and Ni, a coarser mesh of k-points may change the gradient by up to a quarter, or by 0.04 × 10²¹ V/m² where it is small.", "Where the asymmetry is near 1, Vzz's sign and axis say little."]}, "run_times": {"this_property": ["Our DFT code, r²SCAN single point with electric field gradients, 2 runs (10 atoms): 43 s (960 k-points) and 78 s (1,920 k-points) on 16 vCPUs (AMD EPYC).", "Our DFT code, r²SCAN single point (10 atoms, 480 k-points): 20 s on 16 vCPUs (AMD EPYC).", "Together these used 38 vCPU-minutes."]}}